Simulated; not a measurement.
{"formula": "ZrTi2Ni4Sb4", "space_group": "I-42m", "property": "Mössbauer parameters", "of": {"nucleus": "121Sb"}, "method": {"name": "r²SCAN", "program": "dft", "known_error": "In our tests its isomer shifts missed 16 measured ones by 0.5 mm/s on average, and its quadrupole couplings missed 83 measured ones of various elements, three of them Sb's, by 10% in the median."}, "notes": ["The parameters are for atoms at rest. Velocities are for the γ ray of 37.13 keV. The coupling is eQVzz, for the ground level's tabulated quadrupole moment Q of −543 mb (Stone, IAEA, INDC(NDS)-0833, 2021). A site's number counts its element's sites in the structure's order.", "The isomer shift is against InSb, from the density at the nucleus by a straight line that is fitted to the measured shifts of 16 sites. In our tests that line put InSb itself at +0.47 mm/s, and not at zero. How well it ranks similar crystals hasn't been tested.", "Spin–orbit coupling is left out, which can move the gradients at and beside Sb. In our tests it moved some heavy elements' by next to nothing, and Bi's in Bi₂Se₃ by over half.", "Where the asymmetry is near 1, the signs and Vzz's axis say little."], "caution": "Some of these results are doubtful; see the notes after them.", "structure": {"cell": {"a": 5.954, "c": 11.733}, "sites": [["Zr", "2a", 0, 0, 0], ["Ti", "4d", 0, 0.5, 0.25], ["Ni", "8i", 0.2408, 0.2408, 0.1328], ["Sb", "4c", 0, 0.5, 0], ["Sb", "4e", 0, 0, 0.2635]], "relaxed_in": "r²SCAN", "starting_structure": "a calculated one from the Open Quantum Materials Database"}, "values": {"sites": {"Sb1": {"isomer_shift_mm_per_s": 2.05, "quadrupole_coupling_mm_per_s": 3.6, "Vzz_1e21_V_per_m2": 8.21, "asymmetry": 0.98}, "Sb2": {"isomer_shift_mm_per_s": 2.36, "quadrupole_coupling_mm_per_s": 3.3, "Vzz_1e21_V_per_m2": -7.54, "asymmetry": 0.7, "Vzz_axis": "at right angles to c"}}, "mean_isomer_shift_mm_per_s": 2.21}, "ground_state": {"method": "r²SCAN", "program": "dft", "energy_above_hull_meV_per_atom": 11, "magnetic_order": "none"}, "notes_on_the_results": {"notes": ["At Sb1 the asymmetry is so near 1 that the quadrupole coupling and Vzz have no sign.", "By Löwdin's projections, Sb1's valence shell holds 1.59 s and 3.84 p electrons, of which the p orbital along the axis of Vzz holds 1.30 electrons, and the two across it 1.27 each on average; Sb2's valence shell holds 1.58 s and 3.83 p electrons, of which the p orbital along the axis of Vzz holds 1.33 electrons, and the two across it 1.25 each on average. These counts move charge from anions to cations, so they compare only between sites with like neighbours, and to about 0.03 electron. In our tests an imbalance of under 0.2 electron followed the gradient poorly. In a few test crystals an s electron was worth about −19 mm/s of shift, and a p electron +1.", "The remaining notes are on the crystal's structure and ground state.", "Without spin–orbit coupling, a narrow gap in r²SCAN of a compound of Sb, Te, Hg or Tl can be too wide as well as too narrow."]}, "run_times": {"this_property": ["r²SCAN single point with electric field gradients (11 atoms, 200 k-points): 19 s on 4 vCPUs (AMD EPYC).", "r²SCAN single point (11 atoms, 200 k-points): 29 s on 4 vCPUs (AMD EPYC).", "Together these used 3.2 vCPU-minutes."]}}